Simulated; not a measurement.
{"formula": "Bi2O3", "space_group": "P2_1/c", "property": "the formation energy and the cohesive energy", "method": {"name": "the RPA on formation and cohesion, starting from the crystal as relaxed in r²SCAN", "program": "VASP 6.6.1", "as_run": ["VASP calculated the energy by the RPA, with exact exchange, on r²SCAN's orbitals, for the structure that r²SCAN relaxed, and moved no atom."], "by_quantity": ["formation energy, cohesive energy: RPA"], "in_general": "Exact exchange plus correlation in the random-phase approximation (RPA), on r²SCAN's orbitals, for the relaxed crystal, its elements and most free atoms, without vibrations. It takes metals and magnets. In our tests it missed 41 measured formation enthalpies by 0.05 eV per atom on average, and r²SCAN by 0.07. Twelve light insulators' cohesive energies were 0.1 to 0.4 eV per atom below the measurements in Goldzak et al. (2022). VASP gives the exchange and correlation energies. In a second check, our DFT code repeats them for the crystal and most elements, but no free atom. Our own scripts combine and extrapolate runs with several cutoffs, k-meshes, boxes and frozen cores.", "caveats": ["In our tests the RPA bound most nonmagnetic oxides and fluorides too weakly, usually by under 0.1 eV per atom, and at worst by about 0.2.", "The error is judged from the changes with the k-mesh and from tests against a second program. The cohesive energy's error also has an allowance for the free atoms, which is largest, and partly a guess, for an open d shell. Both errors leave out the RPA's own error.", "The RPA's orbitals, r²SCAN's and not PBEsol's, were chosen here partly because they matched measured energies and volumes slightly better, in tests that may have included this crystal."]}, "notes": ["VASP calculated the energy by the RPA, with exact exchange, on r²SCAN's orbitals, for the structure that r²SCAN relaxed, and moved no atom.", "The error is judged from the changes with the k-mesh and from tests against a second program. The cohesive energy's error also has an allowance for the free atoms, which is largest, and partly a guess, for an open d shell. Both errors leave out the RPA's own error. Between two forms of one formula the elements cancel, which usually leaves an error of 0.01 to 0.025 eV per atom. The calculations went as far as 16 k-points for Bi₂O₃."], "values": {"formation_energy_by_the_RPA_in_eV_per_atom": -1.3, "cohesive_energy_by_the_RPA_in_eV_per_atom": 3.78}, "structure": {"cell": {"a": 5.87, "b": 8.222, "c": 7.514, "beta": 112.94}, "sites": [["Bi", "4e", 0.0239, 0.1821, 0.3623], ["Bi", "4e", 0.4589, 0.5419, 0.723], ["O", "4e", 0.232, 0.5288, 0.9911], ["O", "4e", 0.2652, 0.5478, 0.3731], ["O", "4e", 0.277, 0.1963, 0.2084]], "relaxed_in": "r²SCAN", "starting_structure": "a measured one from the Crystallography Open Database"}, "notes_on_the_results": {"notes": ["Formation energy by the RPA: −1.30 ± 0.03 eV per atom, from rhombohedral Bi (space group R-3m) and O₂ molecules, whose energies were found beforehand. Solid Bi is as r²SCAN+rVV10 relaxed it.", "r²SCAN itself gives a formation energy of −1.284 eV per atom. In our tests the RPA bound most nonmagnetic oxides and fluorides too weakly, usually by under 0.1 eV per atom, and at worst by about 0.2.", "Cohesive energy by the RPA: 3.78 ± 0.06 eV per atom, from free atoms, without zero-point motion. For comparison, it gives 2.52 for rhombohedral Bi and 2.46 for O₂ molecules, in eV per atom.", "r²SCAN itself gives a cohesive energy of 3.90 eV per atom. On the same structure as the RPA, exact exchange alone gives 1.0 eV per atom. All of these leave out spin–orbit coupling, which lowers a free atom of Bi, whose shell is open. That alone would make a measured cohesive energy lower, by up to about 0.37 eV per atom."], "on_the_method": {"uncertainty_of_the_calculation": {"formation energy": "0.03 eV per atom", "cohesive energy": "0.06 eV per atom"}}}, "run_times": {"this_calculation": ["Choice of k-meshes: 2 s on 4 vCPUs (Intel Xeon).", "VASP, r²SCAN ground state, 4 runs (20 atoms): from 3.0 min (2×2×2 k-mesh) to 19 min (6×6×6 k-mesh) on 16 vCPUs, summing to 33 min.", "VASP, RPA@r²SCAN total energy with its ground state (20 atoms, 4 k-points, 540 eV cutoff, all bands, 360 eV response cutoff): 11 h on 32 vCPUs (AMD EPYC).", "VASP, EXX@r²SCAN energy with its ground state, 2 runs (20 atoms, 4 k-points): 2.5 to 3.5 min each on 16 vCPUs.", "VASP, RPA@r²SCAN total energy at reduced cutoffs with its ground state, 3 runs (20 atoms, 400 eV cutoff, bands to 220 eV, 150 eV response cutoff): from 9.5 min (4 k-points) to 2.8 h (16 k-points) on 32 vCPUs (AMD EPYC), summing to 3.9 h.", "Together these used 493 vCPU-hours."]}}